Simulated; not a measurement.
{"formula": "YbI2", "space_group": "P-3m1", "property": "Seebeck coefficient against doping and temperature", "of": {"carriers": "electrons"}, "method": {"name": "Boltzmann equation at a constant relaxation time, on HSE06's bands with spin–orbit coupling, as our own script fitted them to its levels and r²SCAN's", "program": "The DFT code and BoltzTraP2 26.3.1", "known_error": "In our tests on 16 doped crystals with gaps under 1 eV in r²SCAN, it missed 66 measured coefficients by 20 μV/K in the median, and nine in ten by under 70."}, "notes": ["BoltzTraP2 interpolated the bands from 372 k-points that symmetry leaves distinct, and misses further points near the edges by about 1 meV.", "Each mass is that of one parabolic band with as many electrons and the same conductivity or Seebeck coefficient.", "The values without an axis are for grains of all orientations side by side.", "While one sign of carrier conducts, the coefficient depends on how the relaxation time changes with energy, and not on its length. The second set of values has scattering in proportion to the density of states, which in doped crystals missed measurements by more, nearly always falling short, and sometimes had the wrong sign.", "The highest power factor is sought among the dopings of 10¹⁷ to 10²¹ per cm³ that give the coefficient the carriers' own sign, and leave the Fermi level within 0.5 eV of the gap.", "Doping only moves the Fermi level in the static crystal's bands, which is crude at 10²¹ per cm³. Phonon drag and polarons are left out, and whether the crystal can be so doped or so heated isn't calculated.", "The remaining notes are on the crystal's structure and ground state.", "r²SCAN binds trivalent Yb too weakly, by about 0.6 eV for each Yb atom beyond its usual error, and divalent YbCl₂ by 0.4, in our tests against measurement.", "r²SCAN puts ytterbium's filled 4f states too high, so the real gap may be much wider than r²SCAN's.", "The ground state's two gaps alone don't show whether spin–orbit coupling has inverted the bands.", "With spin–orbit coupling a gap in r²SCAN+rVV10 is usually too narrow, unless the bands are inverted, so it needn't be nearer the real one than the gap without."], "structure": {"cell": {"a": 4.402, "c": 6.983}, "sites": [["Yb", "1a", 0, 0, 0], ["I", "2d", "1/3", "2/3", 0.256]], "relaxed_in": "r²SCAN+rVV10", "starting_structure": "a calculated one from the Materials Project"}, "values": {"net_doping_per_cm3": [1e+18, 1e+19, 1e+20, 1e+21], "seebeck_coefficient_microvolt_per_K": {"300 K": [-556, -359, -174, -55], "600 K": [-652, -454, -261, -100], "900 K": [-706, -508, -313, -135]}, "seebeck_coefficient_with_scattering_by_density_of_states_microvolt_per_K": {"300 K": [-502, -306, -129, -28], "600 K": [-595, -397, -206, -67], "900 K": [-652, -455, -261, -102]}, "seebeck_coefficient_by_axis_microvolt_per_K": {"a": {"300 K": [-557, -360, -176, -57], "600 K": [-654, -456, -263, -103], "900 K": [-710, -512, -316, -138]}, "c": {"300 K": [-548, -350, -164, -23], "600 K": [-624, -426, -230, -50], "900 K": [-661, -463, -266, -75]}}, "conductivity_over_relaxation_time_1e18_per_ohm_m_s": {"300 K": [0.052, 0.52, 5.1, 45], "600 K": [0.049, 0.49, 4.8, 44], "900 K": [0.046, 0.46, 4.6, 43]}, "conductivity_over_relaxation_time_by_axis_1e18_per_ohm_m_s": {"a": {"300 K": [0.071, 0.71, 7.0, 64], "600 K": [0.068, 0.68, 6.7, 62], "900 K": [0.065, 0.65, 6.4, 61]}, "c": {"300 K": [0.014, 0.14, 1.4, 8.4], "600 K": [0.012, 0.12, 1.1, 7.1], "900 K": [0.0093, 0.092, 0.89, 6.0]}}, "fermi_level_above_the_conduction_band_bottom_eV": {"300 K": [-0.1, -0.04, 0.03, 0.2], "600 K": [-0.26, -0.14, -0.01, 0.19], "900 K": [-0.44, -0.26, -0.08, 0.17]}, "conductivity_mass_in_electron_masses": {"300 K": [0.54, 0.54, 0.55, 0.62], "600 K": [0.58, 0.58, 0.58, 0.64], "900 K": [0.61, 0.61, 0.61, 0.66]}, "seebeck_mass_in_electron_masses": {"300 K": [1.6, 1.6, 1.7, 1.9], "600 K": [1.7, 1.7, 1.7, 1.8], "900 K": [1.7, 1.7, 1.7, 1.8]}, "highest_power_factor_over_relaxation_time_1e10_W_per_m_K2_s": {"300 K": 16, "600 K": 47, "900 K": 78}, "doping_at_that_power_factor_per_cm3": {"300 K": 2e+20, "600 K": 6e+20, "900 K": 8e+20}, "seebeck_coefficient_at_that_power_factor_microvolt_per_K": {"300 K": -124, "600 K": -134, "900 K": -148}, "gap_of_these_bands_eV": 2.43}, "ground_state": {"method": "r²SCAN+rVV10", "program": "dft", "energy_above_hull_meV_per_atom": 0, "magnetic_order": "none"}, "notes_on_the_results": {"notes": ["The bands are r²SCAN's, corrected by a fit to HSE06's own levels at 48 k-points. Near the edges the fit misses a point that is left out of it by about 3 meV, on average.", "The bands have a gap of 2.43 eV, against a gap of 0.37 eV in r²SCAN with spin–orbit coupling. HSE06 places f bands only roughly, so these results would be unreliable if the narrow f bands of Yb lay near a band edge, which this calculation doesn't tell.", "Within 0.3 eV of their bottom, the conduction bands have minima at M (3 valleys). Valleys with a barrier of under 15 meV between them count as one."]}, "run_times": {"this_property": ["r²SCAN single point, 2 runs (3 atoms): 5 s (100 k-points) and 6 s (450 k-points) on 4 vCPUs (AMD EPYC).", "r²SCAN single point with band energies, 3 runs (3 atoms, 240 k-points): from 4 s (bands at 22 k-points) to 8 s (bands at 142 k-points) on 4 vCPUs (AMD EPYC), summing to 16 s.", "r²SCAN+SOC single point with band energies, 3 runs (3 atoms, 240 k-points): from 14 s (bands at 3 k-points) to 29 s (bands at 54 k-points) on 4 vCPUs (Intel Xeon), summing to 62 s.", "r²SCAN+SOC single point with band energies, 2 runs (3 atoms, 240 k-points): 12 s (bands at 154 k-points) and 13 s (bands at 212 k-points) on 16 vCPUs (Intel Xeon).", "Gaussian-process model of a hybrid's correction to the bands, 3 runs: 2 s each on 4 vCPUs (AMD EPYC), summing to 6 s.", "HSE06+SOC single point with band energies, 2 runs (3 atoms, 75 k-points, light settings): 4.0 min (bands at 16 k-points) and 9.1 min (bands at 20 k-points) on 16 vCPUs.", "BoltzTraP2, band interpolation and Boltzmann transport (3 atoms, 6 bands, 372 irreducible k-points): 6 s on 4 vCPUs (AMD EPYC).", "BoltzTraP2, band interpolation and search for valleys (3 atoms, 6 bands, 372 irreducible k-points): 4 s on 4 vCPUs (AMD EPYC).", "Together these used 3.7 vCPU-hours."]}}